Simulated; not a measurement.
{"formula": "Sr2Co2O5", "space_group": "Cc", "property": "relaxed structure and ground state", "method": {"name": "r²SCAN+rVV10", "program": "dft", "in_general": "The crystal is relaxed with density functional theory in a plane-wave PAW code, using r²SCAN+rVV10, with spin. That is r²SCAN, a meta-GGA functional, with the nonlocal rVV10 term for dispersion forces. DFT starts from a learned potential's guess (PET-MAD or PET-OMat) where that lies near the starting structure, and from the starting structure too where the guess goes far. A few collinear magnetic orders are tried wherever a moment survives, and the relaxation keeps the starting symmetry unless such an order lowers it. All this is at 0 K, for perfectly ordered crystals, without zero-point energy, spin–orbit coupling or a Hubbard U."}, "values": {"volume_Å3_per_atom": 13.13, "density_g_per_cm3": 5.24, "formation_energy_eV_per_atom": -2.153, "cohesive_energy_eV_per_atom": 5.28, "band_gap_eV": 0.64, "least_direct_gap_eV": 0.64, "magnetic_order": "antiferromagnetic", "net_spin_moment_μB_per_formula_unit": 0.0, "largest_atomic_spin_moment_μB": 2.7}, "structure": {"cell": {"a": 16.543, "b": 5.559, "c": 5.435, "beta": 108.92}, "sites": [["Sr", "4a", 0, 0.2395, 0], ["Sr", "4a", 0.2232, 0.2584, 0.2217], ["Co", "4a", 0.116, 0.2522, 0.6199], ["Co", "4a", 0.3609, 0.1937, 0.8319], ["O", "4a", 0.1052, 0.483, 0.3683], ["O", "4a", 0.1184, 0.0121, 0.854], ["O", "4a", 0.2507, 0.2925, 0.7639], ["O", "4a", 0.3607, 0.1099, 0.4934], ["O", "4a", 0.4685, 0.2966, 0.9855]], "relaxed_in": "r²SCAN+rVV10", "starting_structure": "a measured one from the Crystallography Open Database", "before_relaxation": {"space_group": "Ima2", "cell": {"a": 15.778, "b": 5.574, "c": 5.47}, "sites": [["Sr", "8c", 0.1116, 0.0102, 0], ["Co", "4a", 0, 0, 0.496], ["Co", "4b", 0.25, 0.563, 0.02], ["O", "4b", 0.25, 0.6284, 0.372], ["O", "8c", 0.0055, 0.7456, 0.249], ["O", "8c", 0.1425, 0.0376, 0.504]]}}, "measured": ["Measured at an unlisted temperature, in space group Ima2: a = 15.778 Å, b = 5.574 Å and c = 5.470 Å (Solid State Sciences 10, 1924, 2008; COD 1528661). The relaxed volume is 1.7% smaller. The relaxed crystal is less symmetric than the measured one: its cell's shape differs by strains of up to 0.4%, and its atoms are displaced by up to 0.14 Å."], "notes_on_the_results": {"notes": ["Relaxed Sr₂Co₂O₅: space group Cc, 18 atoms in the primitive cell, 13.13 Å³ per atom, 5.24 g/cm³", "The crystal began in space group Ima2 with 18 atoms in the primitive cell, and lost some of that symmetry.", "Neighbours: Sr1 and Sr2 have 9 O at 2.42 to 3.14 Å [1 more O at 3.57 to 3.61 Å]. Co1 has 6 O at 1.84 to 2.33 Å [CoO₆ octahedron, uneven bonds, angles 85 to 94°]. Co2 has 4 O (1 at 1.80, 1 at 1.82 and 2 at 1.90 Å) [CoO₄, with angles of 101, 102, 103 and 141°]. O1 has 2 Co at 1.84 and 2.04 Å (170° apart) and 4 Sr at 2.57 to 2.67 Å. O2 has 2 Co at 1.84 and 2.07 Å (177° apart) and 4 Sr (2 at 2.57 and 2 at 2.66 Å). O3 and O5 have 2 Co (1 at 1.80 to 1.82 and 1 at 2.12 to 2.33 Å) and 4 Sr at 2.51 to 3.14 Å. O4 has 2 Co at 1.90 Å (132° apart) and 2 Sr at 2.42 and 2.44 Å. The shortest Sr–Co distance is 3.18 Å, Co–Co 3.47 Å and Sr–Sr 3.50 Å.", "Formation energy: −2.153 eV per atom, from fcc Sr (space group Fm-3m, ferromagnetic in r²SCAN+rVV10, unlike the real metal; the moments lower it by about 8 meV per atom), ferromagnetic fcc Co (space group Fm-3m, lower in r²SCAN+rVV10 than its usual form) and O₂ molecules.", "Magnetism: antiferromagnetic, with no net moment. Spins are opposed in all of the Co2–Co2 pairs at 3.47 Å and in all of the Co1–Co2 pairs at 3.85 Å. The spins form (001) layers 1.1 to 1.5 Å apart, two up and two down. The pairs that O bridges at over 140° are Co–O–Co at 3.85 to 3.90 Å (155 to 177°), all opposed; and Co–O–Co at 4.01 Å (153°), all parallel. The moments within atomic spheres, whose radii are about 0.4 of each atom's shortest bond and so grow with it, are Co1 ±2.70, Co2 ±2.61, O2 ±0.16, O1 ±0.14, O3 ±0.15, O5 ±0.30 μB.", "This is the lowest state found from 17 collinear starts. On one structure close to the final one, rougher runs with fewer k-points give the states these energies in meV per Co, by the share of Co–Co pairs that are opposed: all at 3.47 Å, all at 3.89 Å and all at 3.93 Å, −99; none at 3.47 Å, none at 3.89 Å and all at 3.93 Å, −65; this order (all at 3.47 Å, all at 3.89 Å and half at 3.93 Å), −63; half at 3.47 Å, half at 3.89 Å and all at 3.93 Å, −56; parallel, 0. With each relaxed and with the full k-points, this state lies 77 meV per Co below parallel spins. The order that is lowest in the list ends 15.1 meV per Co above this one. The list leaves out further states, from −16.3 up. In the list, the states at −65, −56 and 0 are metals.", "Band gap (r²SCAN+rVV10): 0.64 eV, direct, at a point near k = (1.04, 0.31, −0.25). The valence bands are as high at a point near k = (1.19, 0.38, −0.32), to within 0.01 eV. Here k is in the reciprocal axes of the conventional cell."]}, "run_times": {"this_calculation": ["r²SCAN+rVV10 single point, 2 runs (18 atoms): 19 s (120 k-points, light settings) and 48 s (36 k-points, spin-polarised) on 4 vCPUs.", "r²SCAN+rVV10 single point, 24 runs (spin-polarised): from 16 s (36 atoms, 60 k-points, light settings) to 94 s (36 atoms, 100 k-points) on 16 vCPUs, summing to 14 min.", "r²SCAN+rVV10 relaxation, 4 runs (spin-polarised): from 27 s (18 atoms, 147 k-points, 7 steps) to 87 s (18 atoms, 200 k-points, 5 steps) on 16 vCPUs, summing to 4.2 min.", "r²SCAN+rVV10 single point (18 atoms, 72 k-points, spin-polarised, light settings): 28 s on 16 vCPUs (Intel Xeon).", "r²SCAN+rVV10 single point with band energies, 3 runs (18 atoms, 200 k-points, spin-polarised): from 43 s (bands at 30 k-points) to 79 s (bands at 278 k-points) on 16 vCPUs (AMD EPYC), summing to 2.8 min.", "Together these used 5.7 vCPU-hours."]}}